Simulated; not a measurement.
{"formula": "Sr2Sn", "space_group": "Pnma", "property": "point defect", "of": {"defect": "Sn vacancy"}, "method": {"name": "r²SCAN supercell at one k-point, searched from several starting structures in PBEsol, corrected for its size, and set against HSE06's band edges", "program": "VASP 6.6.1, with our DFT code for the band edges and the permittivity, and pydefect 0.10.1 for the correction", "known_error": "Seven anion vacancies' levels were 0.6 eV from measured ones on average; formation energies were 0.5 eV off for Schottky and Frenkel pairs, nearly all in halides, and a like calculation of neutral oxygen vacancies was 0.8 eV off."}, "caution": "Some of these results are doubtful; see the notes after them.", "structure": {"cell": {"a": 8.462, "b": 5.377, "c": 10.102}, "sites": [["Sr", "4c", 0.0205, 0.25, 0.1793], ["Sr", "4c", 0.1544, 0.25, 0.5745], ["Sn", "4c", 0.2518, 0.25, 0.8941]], "relaxed_in": "r²SCAN", "starting_structure": "a measured one from the Crystallography Open Database"}, "values": {"host_band_gap_eV": 0.59, "stable_charges": [2, 1, 0], "further_charges_may_be_stable": true, "transition_levels": [{"charges": "+2/+1", "above_valence_band_eV": 0.31, "below_conduction_band_eV": 0.28}, {"charges": "+1/0", "above_valence_band_eV": 0.53, "below_conduction_band_eV": 0.06}], "formation_energy_with_fermi_level_at_valence_band_top_eV": {"+3": 0.22, "+2": -0.09, "+1": 0.22, "0": 0.75}, "formation_energy_with_fermi_level_in_mid_gap_eV": 0.5, "growth_for_these_energies": {"favours_the_defect": "most", "chemical_potentials_from_elements_at_0_K_eV": {"Sn": -2.26}, "in_equilibrium_with": ["elemental Sr"]}, "opposite_growth": {"chemical_potentials_from_elements_at_0_K_eV": {"Sn": -0.92}, "in_equilibrium_with": ["solid SrSn from the Materials Project"], "adds_to_formation_energy_eV": 1.34}, "unpaired_electrons": {"+2": 0, "+1": 1, "0": 2}, "capture_of_a_carrier": {"charge_before": 1, "captures": "hole", "zero_phonon_line_eV": 0.31, "relaxation_energy_eV": 0.19, "mean_phonon_energy_meV": 14, "huang_rhys_factor": 13.1, "classical_barrier_to_nonradiative_capture_eV": 0.02, "emission_peak_if_radiative_eV": null, "emission_width_at_300_K_eV": null}}, "ground_state": {"method": "r²SCAN", "program": "our DFT code", "energy_above_hull_meV_per_atom": 0, "magnetic_order": "none"}, "notes_on_the_results": {"notes": ["Charges from +4 to 0 were calculated, in a supercell of 48 atoms whose images lie 13.2 Å apart. There, at one mean-value k-point, away from Γ, VASP relaxed twelve defect structures with PBEsol, and then, with r²SCAN, the best at each charge that the defect held. A relaxation stops, often at its first step in the second functional, once it is predicted to gain under 4 meV more in the first or 8 meV in the second, and that gain is counted. One that runs out of steps may have up to 50 meV left. The size correction (after Kumagai and Oba) uses a static permittivity of 21 to 25 by axis, from our DFT code's perturbation theory with r²SCAN. That functional gives this crystal a direct gap of only 0.52 eV, so the permittivity is a rough one, from a coarse k-mesh that avoids the points of high symmetry.", "Aligned by the mean electrostatic potential, HSE06's valence-band top lies 0.10 eV below r²SCAN's, and its conduction-band bottom 0.03 eV below r²SCAN's, whose gap is 0.52 eV with the supercell's settings. These values leave out spin–orbit coupling, which narrows the ground state's gap by 0.02 eV. Unless it is said below, a deep level stays put while those edges move, so its depth changes by that edge's shift.", "At a charge of +2, its 9 nearest Sr (at first 3.33 to 3.96 Å away) move by up to 0.2 Å outwards and 0.1 Å inwards. At a charge of +1, with one unpaired electron and 57% of the atoms' spin on four Sr, its 9 nearest Sr (at first 3.33 to 3.96 Å away) move by up to 0.2 Å outwards and 0.2 Å inwards. At a charge of 0, with two unpaired electrons and 67% of the atoms' spin on seven Sr, its 9 nearest Sr (at first 3.33 to 3.96 Å away) move by up to 0.2 Å outwards and 0.3 Å inwards.", "At a charge of +1 the defect can capture a hole from the valence-band top, which frees 0.31 eV. The atoms then move, by 3.0 amu^½ Å in mass-weighted distance, and give 0.19 eV to phonons, so the emission peaks at 0.12 eV. Of that relaxation, 0.04 eV is the correction for the cell's size, mostly for the ions' polarisation beyond it. The motion and its forces are only those within the cell. By the forces that set off that motion, the phonons' mean energy is 14 meV, and so the Huang–Rhys factor is 13. That makes the band 0.12 eV wide at half its height in the cold, and 0.23 eV at 300 K. The two states' parabolas cross 0.02 eV up, which is the classical barrier to capture without light. Any error in HSE06's gap passes into these energies. Stiff modes rule the phonons' mean energy, so the Huang–Rhys factor is a lower bound. By these energies so much of what the capture frees goes to phonons that it would hardly give light, so its peak and width are only for information. In our tests in GaN, this method's emission peaks were 0.15 to 0.9 eV too low.", "No run was made at a negative charge, since the search stops where PBEsol shows no level of the defect's own for more electrons, so such a state isn't ruled out.", "With the Fermi level less than 0.05 eV above the valence-band top its energy is below zero, so it would form until it had pushed the Fermi level back.", "At a charge of +3, where it isn't stable, the last carriers may be the band's own, which only so small a cell holds near the defect. The charge +1 is stable by only 0.11 eV, which is within this method's error, so it may not be stable at all. Each charge's spin was chosen at a k-point that splits degenerate levels, and in PBEsol unless another came close there, so a higher one may be the true one.", "The remaining notes are on the crystal's structure and ground state.", "Learned potentials relaxed some other structures of this formula and put them higher, and DFT didn't calculate them, so one may still be lower.", "At its size, the gap in r²SCAN is typically 20 to 40% too narrow, by our tests, and can be under half the real one."]}, "run_times": {"this_property": ["Our DFT code, r²SCAN single point, 2 runs (12 atoms): 14 s (24 k-points) and 25 s (90 k-points) on 4 vCPUs (Intel Xeon).", "Our DFT code, HSE06 single point with band energies (12 atoms, 32 k-points, bands at 2 k-points): 91 s on 32 vCPUs (AMD EPYC).", "Our DFT code, r²SCAN single point with band energies (12 atoms, 54 k-points, bands at 4 k-points): 20 s on 4 vCPUs (Intel Xeon).", "Our DFT code, r²SCAN DFPT permittivity and Born charges with their ground state (12 atoms, 24 k-points): 2.7 min on 16 vCPUs (AMD EPYC).", "Our DFT code, r²SCAN DFPT Γ-point phonons with their ground state (12 atoms, 24 k-points): 6.1 min on 16 vCPUs (AMD EPYC).", "pydefect, finite-size charge corrections, 16 runs: 2 to 3 s each on 4 vCPUs (AMD EPYC), summing to 40 s.", "Its runs, timed or not, include those on the perfect crystal, and any on an element, but not those behind its hull of competing phases."]}}